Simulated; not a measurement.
{"formula": "ScPtP", "space_group": "Pnma", "property": "Seebeck coefficient against doping and temperature", "of": {"carriers": "holes"}, "method": {"name": "Boltzmann equation at a constant relaxation time, on r²SCAN's bands with spin–orbit coupling", "program": "The DFT code and BoltzTraP2 26.3.1", "known_error": "In our tests on six undoped semimetals at 300 K, it had the wrong sign in four, and missed the measured coefficients by 9 to 177 μV/K. In later tests with the DFT code on ScAs and WSi₂, whose bands overlap by over 1 eV, it had the right signs, and missed their small coefficients by up to 7 μV/K. Our only test on a doped crystal whose bands overlap by over 0.1 eV in r²SCAN was Cu₃SbSe₄, which is really a semiconductor, and there it missed measured coefficients by up to 340 μV/K."}, "notes": ["BoltzTraP2 interpolated the bands from 676 k-points that symmetry leaves distinct, and misses further points near the edges by about 2 meV.", "Each mass is that of one parabolic band with as many holes and the same conductivity or Seebeck coefficient. Those are of the holes alone, and count the undoped crystal's own among them.", "The values without an axis are for grains of all orientations side by side.", "While one sign of carrier conducts, the coefficient depends on how the relaxation time changes with energy, and not on its length. The second set of values has scattering in proportion to the density of states, which in doped crystals missed measurements by more, nearly always falling short, and sometimes had the wrong sign. Among undoped semimetals it had the measured sign in CoSi, NbP, NbAs, TaAs and ScAs, but on r²SCAN's bands not in Fe₂VAl.", "Doping only moves the Fermi level in the static crystal's bands, which is crude at 10²¹ per cm³. Phonon drag and polarons are left out, and whether the crystal can be so doped or so heated isn't calculated."], "caution": "Some of these results are doubtful; see the notes after them.", "structure": {"cell": {"a": 6.677, "b": 3.829, "c": 7.411}, "sites": [["Sc", "4c", 0.0319, 0.25, 0.1818], ["Pt", "4c", 0.1557, 0.25, 0.5595], ["P", "4c", 0.2424, 0.25, 0.8742]], "relaxed_in": "r²SCAN", "starting_structure": "a calculated one from the Materials Project"}, "values": {"net_doping_per_cm3": [1e+18, 1e+19, 1e+20, 1e+21], "seebeck_coefficient_microvolt_per_K": {"300 K": [-4, -4, 4, 29], "600 K": [-10, -9, 3, 54], "900 K": [-15, -14, -2, 64]}, "seebeck_coefficient_with_scattering_by_density_of_states_microvolt_per_K": {"300 K": [-25, -25, -24, -20], "600 K": [-31, -31, -33, -25], "900 K": [-29, -29, -32, -31]}, "seebeck_coefficient_by_axis_microvolt_per_K": {"a": {"300 K": [-15, -15, -9, 18], "600 K": [-28, -27, -18, 45], "900 K": [-28, -28, -19, 58]}, "b": {"300 K": [-2, -1, 10, 29], "600 K": [-8, -6, 9, 56], "900 K": [-14, -13, 1, 70]}, "c": {"300 K": [4, 4, 8, 36], "600 K": [4, 6, 16, 56], "900 K": [-2, -1, 10, 60]}}, "conductivity_over_relaxation_time_1e18_per_ohm_m_s": {"300 K": [20, 20, 20, 35], "600 K": [23, 23, 23, 34], "900 K": [27, 27, 27, 35]}, "conductivity_over_relaxation_time_by_axis_1e18_per_ohm_m_s": {"a": {"300 K": [19, 19, 18, 23], "600 K": [21, 21, 20, 24], "900 K": [24, 24, 24, 26]}, "b": {"300 K": [23, 23, 23, 46], "600 K": [27, 27, 27, 44], "900 K": [33, 33, 33, 45]}, "c": {"300 K": [19, 19, 19, 35], "600 K": [21, 21, 21, 34], "900 K": [24, 24, 24, 34]}}, "undoped_seebeck_coefficient_microvolt_per_K": {"300 K": -4, "600 K": -10, "900 K": -15}, "undoped_seebeck_coefficient_with_scattering_by_density_of_states_microvolt_per_K": {"300 K": -25, "600 K": -31, "900 K": -28}, "undoped_seebeck_coefficient_by_axis_microvolt_per_K": {"a": {"300 K": -15, "600 K": -28, "900 K": -29}, "b": {"300 K": -2, "600 K": -8, "900 K": -14}, "c": {"300 K": 4, "600 K": 4, "900 K": -2}}, "undoped_conductivity_over_relaxation_time_1e18_per_ohm_m_s": {"300 K": 20, "600 K": 23, "900 K": 27}, "undoped_conductivity_over_relaxation_time_by_axis_1e18_per_ohm_m_s": {"a": {"300 K": 19, "600 K": 21, "900 K": 24}, "b": {"300 K": 23, "600 K": 27, "900 K": 33}, "c": {"300 K": 19, "600 K": 21, "900 K": 24}}, "undoped_carriers_of_each_sign_per_cm3": {"300 K": 1e+20, "600 K": 1.5e+20, "900 K": 2.4e+20}, "fermi_level_below_the_valence_band_top_eV": {"300 K": [0.17, 0.17, 0.2, 0.37], "600 K": [0.16, 0.16, 0.19, 0.35], "900 K": [0.15, 0.15, 0.17, 0.33]}, "conductivity_mass_in_electron_masses": {"300 K": [0.31, 0.31, 0.36, 0.82], "600 K": [0.42, 0.43, 0.47, 0.86], "900 K": [0.59, 0.6, 0.62, 0.93]}, "seebeck_mass_in_electron_masses": {"300 K": [0.59, 0.6, 0.66, 0.98], "600 K": [0.71, 0.71, 0.75, 1.1], "900 K": [0.88, 0.88, 0.91, 1.2]}, "highest_power_factor_over_relaxation_time_1e10_W_per_m_K2_s": {"300 K": 2.8, "600 K": 9.8, "900 K": 14}, "doping_at_that_power_factor_per_cm3": {"300 K": 1e+21, "600 K": 1e+21, "900 K": 1e+21}, "seebeck_coefficient_at_that_power_factor_microvolt_per_K": {"300 K": 29, "600 K": 54, "900 K": 64}, "overlap_of_these_bands_eV": 0.27}, "ground_state": {"method": "r²SCAN", "program": "dft", "energy_above_hull_meV_per_atom": 0, "magnetic_order": "none"}, "notes_on_the_results": {"notes": ["The undoped crystal's own electrons and holes change the coefficient by 10 μV/K or more up to 10²⁰ per cm³ at 300 K, up to 10²¹ at 600 K and up to 10²¹ at 900 K, and the second set's often at heavier doping and lower temperature too. Those values, of which some even have their sign reversed, hang on the overlap, and on giving electrons and holes the same relaxation time. r²SCAN can close a real gap. HSE06 gives these bands no gap.", "The bands have an overlap of 0.27 eV, against an overlap of 0.29 eV without spin–orbit coupling. A narrow gap or an overlap can change much with the method, and these results with it.", "Within 0.3 eV of their top, the valence bands have maxima at a point near k = (0, 0, 0.21) (2 valleys) and at a point near k = (0.42, 0, 0) (2 valleys, 0.07 eV lower). Here k is in the reciprocal axes of the conventional cell. Valleys with a barrier of under 15 meV between them count as one.", "If the real crystal has a gap, even HSE06 may leave it too narrow or closed, since the structure was relaxed without one, which can move the bonds that set it.", "The undoped values hang on the overlap, and the coefficient above all on the assumption that electrons and holes have the same relaxation time.", "The highest power factor is sought among the dopings of 10¹⁷ to 10²¹ per cm³ that give the coefficient the carriers' own sign, and leave the Fermi level within 0.5 eV of the overlap. At 300, 600 and 900 K it is still rising at one of those limits. At 300, 600 and 900 K its coefficient is under 100 μV/K in size, so the carriers' own conduction of heat would leave a poor thermoelectric."]}, "run_times": {"this_property": ["r²SCAN+SOC single point with band energies, 4 runs (12 atoms, 270 k-points): from 29 s (bands at 52 k-points) to 68 s (bands at 254 k-points) on 16 vCPUs (AMD EPYC), summing to 3.6 min.", "BoltzTraP2, band interpolation and Boltzmann transport (12 atoms, 12 bands, 676 irreducible k-points): 21 s on 4 vCPUs (Intel Xeon).", "BoltzTraP2, band interpolation and search for valleys (12 atoms, 12 bands, 676 irreducible k-points): 17 s on 4 vCPUs (Intel Xeon).", "Together these used 60 vCPU-minutes."]}}